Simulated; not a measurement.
{"formula": "Li3NbO4", "space_group": "P2/c", "property": "point defect", "of": {"defect": "interstitial Nb"}, "method": {"name": "r²SCAN supercell at one k-point, searched from several starting structures in PBEsol, corrected for its size, and set against HSE06's band edges", "program": "VASP 6.6.1, with our DFT code for the band edges and the permittivity, and pydefect 0.10.1 for the correction"}, "notes": ["Charges from +5 to −3 were calculated, in a supercell of 96 atoms whose images lie 9.8 Å apart. There, at one mean-value k-point, away from Γ, VASP relaxed 29 defect structures with PBEsol, and then, with r²SCAN, the best at each charge that the defect held. A relaxation stops, often at its first step in the second functional, once it is predicted to gain under 4 meV more in the first or 8 meV in the second, and that gain is counted. One that runs out of steps may have up to 50 meV left. The size correction (after Kumagai and Oba) uses a static permittivity of 15 to 29 by axis.", "The remaining notes are on the crystal's structure and ground state.", "In a wide-gap oxide of Ti, V, Nb, Ta, Mo or W, the gap in r²SCAN is typically 0 to 15% below the measured edge of absorption, by our tests."], "caution": "Some of these results are doubtful; see the notes after them.", "values": {"stable_charges": null, "transition_levels": null}, "structure": {"cell": {"a": 5.11, "b": 6.009, "c": 5.109, "beta": 108.78}, "sites": [["Li", "2e", 0, 0.0884, 0.25], ["Li", "2e", 0, 0.6283, 0.25], ["Li", "2f", 0.5, 0.8713, 0.25], ["Nb", "2f", 0.5, 0.3416, 0.25], ["O", "4g", 0.257, 0.136, 0.0172], ["O", "4g", 0.2749, 0.3901, 0.4976]], "relaxed_in": "r²SCAN", "starting_structure": "a calculated one from the Open Quantum Materials Database"}, "ground_state": {"method": "r²SCAN", "program": "our DFT code", "energy_above_hull_meV_per_atom": 6, "magnetic_order": "none"}, "notes_on_the_results": {"notes": ["The band edges are HSE06's, by our DFT code, 5.5 eV apart. Aligned by the mean electrostatic potential, HSE06's valence-band top lies 0.76 eV below r²SCAN's, and its conduction-band bottom 0.40 eV above r²SCAN's, whose gap is 4.32 eV with the supercell's settings. Unless it is said below, a deep level stays put while those edges move, so its depth changes by that edge's shift.", "The defect's levels aren't settled, since at a charge of +3 the whole cell rearranged. Started from the same rearrangement, the perfect supercell gains nothing that matters in PBEsol, so the rearrangement is the defect's own, and reaches too far for this cell.", "The study goes on without counting those runs of the defect, so none of the numbers below is settled. As the Fermi level rises through the gap, the defect's charge goes from +5 to +4, then +2, then +1, then 0, then −2. (+5/+4) lies 3.16 eV above the valence-band top and 2.32 eV below the conduction-band bottom. (+4/+2) lies 3.44 eV above the valence-band top and 2.04 eV below the conduction-band bottom. It takes more than one electron at once (negative U), and there the charge +3 lies 0.29 eV higher. (+2/+1) lies 3.61 eV above the valence-band top and 1.87 eV below the conduction-band bottom. (+1/0) lies 4.09 eV above the valence-band top and 1.38 eV below the conduction-band bottom. (0/−2) lies 4.85 eV above the valence-band top and 0.63 eV below the conduction-band bottom. It takes more than one electron at once (negative U), and there the charge −1 lies 0.21 eV higher.", "At a charge of +2, with one unpaired electron and 77% of the atoms' spin on two Nb, it has 6 O at 2.04 to 2.20 Å, and one Li atom has moved 2.9 Å away from it. At a charge of +4, with one unpaired electron and 75% of the atoms' spin on one Nb, it has 6 O at 2.01 to 2.10 Å, and one Li atom has moved 2.9 Å away from it. At a charge of +1, it has 6 O at 2.05 to 2.28 Å, and one Li atom has moved 2.9 Å away from it. At a charge of +5, it has 6 O at 1.96 to 2.07 Å, and one Li atom has moved 3.0 Å away from it. At a charge of 0, with one unpaired electron and 78% of the atoms' spin on three Nb, it has 6 O at 2.07 to 2.29 Å, and one Li atom has moved 2.9 Å away from it.", "Formation energy, not settled: −0.77 eV with the Fermi level in mid-gap (−14.47 eV at the valence-band top and 2.01 eV at the conduction-band bottom), under the conditions of growth that favour the defect most, with a chemical potential, counted from the element at 0 K, of −0.90 eV for Nb, in equilibrium with solid Li₈Nb₂O₉ from the Materials Project and solid LiNbO₂ from the Materials Project. Under the conditions that favour it least, it costs 7.89 eV more. Where the energy is below zero, the defect would form until it had moved the Fermi level.", "At a charge of +2 the defect can capture a hole from the valence-band top, which frees 3.15 eV. Its luminescence isn't settled, since its levels aren't, so these numbers are only for information. The atoms then rearrange, by 30.0 amu^½ Å in mass-weighted distance, and give 0.72 eV to phonons, so the emission peaks at 2.42 eV. Of that relaxation, 0.37 eV is the correction for the cell's size, mostly for the ions' polarisation beyond it. The motion and its forces are only those within the cell. An atom moves by 1.5 Å or more, so that distance is too long if a like site lies nearer. By the forces that set off that motion, the phonons' mean energy is 90 meV, and so the Huang–Rhys factor is 8.0. That makes the band 0.60 eV wide at half its height in the cold, and 0.62 eV at 300 K. The two states' parabolas cross 2.0 eV up, which is the classical barrier to capture without light. Any error in HSE06's gap passes into these energies. This capture is at the level (+3/+2), 3.15 eV above the valence-band top and 2.33 eV below the conduction-band bottom. That isn't among the levels above, since the state at a charge of +3 misses being stable by 0.29 eV where it comes nearest. In that state, it has 6 O at 1.92 to 2.23 Å, and one Li atom has moved 2.3 Å away from it.", "At a charge of +3 at least one starting structure didn't settle, or rearranged the whole cell, and is left out. Where Nb has a partly filled d or f shell, its levels are less sure, since r²SCAN misplaces such a shell. At a charge of +5 the correction for the cell's size is 3.4 eV. It takes the charge as a point, and hasn't been tested here at so high a charge, so what rests on that state is less sure than usual.", "These further numbers aren't settled. Another state at a charge of +3 isn't counted, since the whole cell rearranged. If it is counted, then by r²SCAN's own states, at +5, +4, +3, +2, +1, 0, −1, −2 and −3, (+5/+3) lies 2.48 eV below the conduction-band bottom, and (+3/+1) lies 1.65 eV below the conduction-band bottom.", "Each charge's spin was chosen at a k-point that splits degenerate levels, and in PBEsol unless another came close there, so a higher one may be the true one. Only its likeliest places were calculated, so a lower one may have been missed. At a charge of +2, +4, +1, +5 and 0 it has pushed one Li so far that it may have taken that atom's site, and left that atom as the interstitial. The two may then cost less apart. Only the nearest neighbours are listed, so longer bonds may be left out.", "The remaining notes are on the crystal's structure and ground state.", "The crystal lies 6 meV per atom above another structure of this formula, a measured one (COD 2009724) in space group I-43m."], "on_the_method": {"known_error": "This sort of defect wasn't checked systematically, but donors' levels deeper than 0.1 eV were 0.4 eV from measured ones on average, and anion vacancies' 0.6 eV; formation energies were 0.5 eV off for Schottky and Frenkel pairs, nearly all in halides, and a like calculation of neutral oxygen vacancies was 0.8 eV off."}}, "run_times": {"this_property": ["Our DFT code, r²SCAN single point (16 atoms, 60 k-points): 5 s on 4 vCPUs (Intel Xeon).", "Our DFT code, HSE06 single point with band energies (16 atoms, 45 k-points, bands at 6 k-points): 29 s on 16 vCPUs (AMD EPYC).", "Our DFT code, r²SCAN single point with band energies (16 atoms, 144 k-points, bands at 4 k-points): 9 s on 4 vCPUs (Intel Xeon).", "Our DFT code, r²SCAN DFPT Γ-point phonons, permittivity and Born charges with their ground state (16 atoms, 60 k-points, further k-points of its own for the field's response): 24 s on 16 vCPUs (AMD EPYC).", "pydefect, finite-size charge corrections, 40 runs: 2 to 4 s each on 4 vCPUs, summing to 1.7 min.", "Its runs, timed or not, include those on the perfect crystal, and any on an element, but not those behind its hull of competing phases."]}}